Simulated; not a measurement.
{"formula": "BiCr3(BO3)4", "space_group": "R32", "property": "infrared spectrum", "method": {"name": "r²SCAN+U (U = 1 eV on Cr), from the harmonic vibrations at Γ and the Born charges, with those charges from Berry phases, and with the electronic permittivity in HSE06", "program": "dft", "known_error": "In our tests of r²SCAN on 200 measured infrared and Raman lines of 41 crystals, half of the frequencies were within 1.6% and nine in ten within 7%, soft ones worst, but no intensity was compared with a measurement; none of those tests was on a magnet."}, "notes": ["In our tests HSE06's electronic permittivity was 5% below the measured one in MnO, and 7 to 25% below PBEsol+U's in four oxides.", "By symmetry, the optical modes are 7A1, seen in Raman spectra alone; 12A2, seen in infrared spectra alone; and 19E, seen in both Raman and infrared spectra.", "Only a few kinds of bond are examined in naming a mode's motion, so it may also stretch others.", "The lines are at their harmonic, transverse frequencies. Stability away from Γ wasn't calculated. Intensities are areas, averaged over directions and for a mole of the formula as it's written. A relative one has the largest as 100, and is null where symmetry forbids the line. Brackets give the direction of the field that is absorbed. Only the main shares of the kinetic energy are given.", "The values leave out spin–orbit coupling.", "The remaining notes are on the crystal's structure and ground state.", "In our tests on oxides, the gap in r²SCAN with a U missed measured ones by 0.5 eV on average, and was about as often too wide as too narrow.", "With spin–orbit coupling a gap in r²SCAN+U is usually too narrow, so it needn't be nearer the real one than the gap without.", "r²SCAN+U can choose the wrong magnetic order, or give one to a crystal that really has none."], "values": {"infrared_active_lines": 31, "strongest_line_cm-1": 1205, "its_intensity_km_per_mol": 7170, "total_intensity_km_per_mol": 21567, "highest_polar_longitudinal_frequency_cm-1": 1432, "lines": [{"frequency_cm-1": 64, "symmetry": "A2 (∥ c)", "relative_intensity": 0, "raman_active": false, "kinetic_energy": "Bi 42%, O 41%"}, {"frequency_cm-1": 90, "symmetry": "E (⊥ c)", "relative_intensity": 2, "raman_active": true, "kinetic_energy": "Bi 57%, O 22%, Cr 17%"}, {"frequency_cm-1": 134, "symmetry": "A2 (∥ c)", "relative_intensity": 3, "raman_active": false, "kinetic_energy": "O 62%, Bi 21%"}, {"frequency_cm-1": 197, "symmetry": "E (⊥ c)", "relative_intensity": 0, "raman_active": true, "kinetic_energy": "O 57%, Cr 31%", "motion": "shifts BO₃ groups"}, {"frequency_cm-1": 208, "symmetry": "A1", "relative_intensity": null, "raman_active": true, "kinetic_energy": "O 49%, Cr 40%"}, {"frequency_cm-1": 209, "symmetry": "E (⊥ c)", "relative_intensity": 0, "raman_active": true, "kinetic_energy": "O 70%, Cr 25%", "motion": "turns BO₃ groups"}, {"frequency_cm-1": 221, "symmetry": "A2 (∥ c)", "relative_intensity": 0, "raman_active": false, "kinetic_energy": "O 77%, Cr 18%"}, {"frequency_cm-1": 236, "symmetry": "E (⊥ c)", "relative_intensity": 2, "raman_active": true, "kinetic_energy": "O 71%, Cr 19%"}, {"frequency_cm-1": 248, "symmetry": "A2 (∥ c)", "relative_intensity": 3, "raman_active": false, "kinetic_energy": "O 80%"}, {"frequency_cm-1": 260, "symmetry": "A2 (∥ c)", "relative_intensity": 0, "raman_active": false, "kinetic_energy": "O 73%, Cr 23%"}, {"frequency_cm-1": 285, "symmetry": "E (⊥ c)", "relative_intensity": 4, "raman_active": true, "kinetic_energy": "O 81%"}, {"frequency_cm-1": 309, "symmetry": "A2 (∥ c)", "relative_intensity": 6, "raman_active": false, "kinetic_energy": "O 57%, Cr 33%"}, {"frequency_cm-1": 310, "symmetry": "E (⊥ c)", "relative_intensity": 0, "raman_active": true, "kinetic_energy": "O 54%, Cr 42%"}, {"frequency_cm-1": 323, "symmetry": "A1", "relative_intensity": null, "raman_active": true, "kinetic_energy": "O 69%, Cr 31%"}, {"frequency_cm-1": 334, "symmetry": "E (⊥ c)", "relative_intensity": 5, "raman_active": true, "kinetic_energy": "O 79%"}, {"frequency_cm-1": 357, "symmetry": "E (⊥ c)", "relative_intensity": 0, "raman_active": true, "kinetic_energy": "O 92%", "motion": "turns BO₃ groups"}, {"frequency_cm-1": 403, "symmetry": "A2 (∥ c)", "relative_intensity": 2, "raman_active": false, "kinetic_energy": "O 58%, Cr 25%, B 17%", "motion": "stretches Cr–O"}, {"frequency_cm-1": 431, "symmetry": "A2 (∥ c)", "relative_intensity": 9, "raman_active": false, "kinetic_energy": "O 49%, Cr 34%, B 16%", "motion": "stretches Cr–O"}, {"frequency_cm-1": 433, "symmetry": "E (⊥ c)", "relative_intensity": 2, "raman_active": true, "kinetic_energy": "O 54%, Cr 34%", "motion": "stretches Cr–O"}, {"frequency_cm-1": 464, "symmetry": "E (⊥ c)", "relative_intensity": 32, "raman_active": true, "kinetic_energy": "O 56%, Cr 38%", "motion": "stretches Cr–O"}, {"frequency_cm-1": 471, "symmetry": "E (⊥ c)", "relative_intensity": 12, "raman_active": true, "kinetic_energy": "O 59%, Cr 36%", "motion": "stretches Cr–O"}, {"frequency_cm-1": 506, "symmetry": "A1", "relative_intensity": null, "raman_active": true, "kinetic_energy": "O 67%, Cr 26%", "motion": "stretches Cr–O"}, {"frequency_cm-1": 590, "symmetry": "E (⊥ c)", "relative_intensity": 0, "raman_active": true, "kinetic_energy": "O 86%", "motion": "bends BO₃ groups"}, {"frequency_cm-1": 633, "symmetry": "A1", "relative_intensity": null, "raman_active": true, "kinetic_energy": "O 90%", "motion": "bends BO₃ groups"}, {"frequency_cm-1": 642, "symmetry": "E (⊥ c)", "relative_intensity": 0, "raman_active": true, "kinetic_energy": "O 87%", "motion": "bends BO₃ groups"}, {"frequency_cm-1": 653, "symmetry": "A2 (∥ c)", "relative_intensity": 0, "raman_active": false, "kinetic_energy": "O 86%", "motion": "bends BO₃ groups"}, {"frequency_cm-1": 675, "symmetry": "A2 (∥ c)", "relative_intensity": 19, "raman_active": false, "kinetic_energy": "B 72%, O 28%", "motion": "bends BO₃ groups"}, {"frequency_cm-1": 678, "symmetry": "E (⊥ c)", "relative_intensity": 3, "raman_active": true, "kinetic_energy": "O 82%, B 17%", "motion": "bends BO₃ groups"}, {"frequency_cm-1": 725, "symmetry": "E (⊥ c)", "relative_intensity": 2, "raman_active": true, "kinetic_energy": "B 61%, O 38%", "motion": "bends BO₃ groups"}, {"frequency_cm-1": 746, "symmetry": "A2 (∥ c)", "relative_intensity": 4, "raman_active": false, "kinetic_energy": "B 69%, O 31%", "motion": "bends BO₃ groups"}, {"frequency_cm-1": 970, "symmetry": "A1", "relative_intensity": null, "raman_active": true, "kinetic_energy": "O 100%", "motion": "stretches B–O symmetrically"}, {"frequency_cm-1": 987, "symmetry": "E (⊥ c)", "relative_intensity": 0, "raman_active": true, "kinetic_energy": "O 99%", "motion": "stretches B–O symmetrically"}, {"frequency_cm-1": 1003, "symmetry": "A1", "relative_intensity": null, "raman_active": true, "kinetic_energy": "O 99%", "motion": "stretches B–O symmetrically"}, {"frequency_cm-1": 1205, "symmetry": "E (⊥ c)", "relative_intensity": 100, "raman_active": true, "kinetic_energy": "B 75%, O 25%", "motion": "stretches B–O antisymmetrically"}, {"frequency_cm-1": 1227, "symmetry": "E (⊥ c)", "relative_intensity": 11, "raman_active": true, "kinetic_energy": "B 71%, O 28%", "motion": "stretches B–O antisymmetrically"}, {"frequency_cm-1": 1233, "symmetry": "A1", "relative_intensity": null, "raman_active": true, "kinetic_energy": "B 73%, O 26%", "motion": "stretches B–O antisymmetrically"}, {"frequency_cm-1": 1291, "symmetry": "A2 (∥ c)", "relative_intensity": 0, "raman_active": false, "kinetic_energy": "B 73%, O 27%", "motion": "stretches B–O antisymmetrically"}, {"frequency_cm-1": 1313, "symmetry": "E (⊥ c)", "relative_intensity": 78, "raman_active": true, "kinetic_energy": "B 73%, O 27%", "motion": "stretches B–O antisymmetrically"}]}, "structure": {"cell": {"a": 9.535, "c": 7.522}, "sites": [["Bi", "3a", 0, 0, 0], ["Cr", "9d", 0.5562, 0, 0], ["B", "3b", 0, 0, 0.5], ["B", "9e", 0.4431, 0, 0.5], ["O", "9e", 0.5879, 0, 0.5], ["O", "9e", 0.8552, 0, 0.5], ["O", "18f", 0.03, 0.218, 0.185]], "relaxed_in": "r²SCAN+U (U = 1 eV on Cr)", "starting_structure": "a calculated one from the Alexandria database"}, "ground_state": {"method": "r²SCAN+U", "program": "dft", "energy_above_hull_meV_per_atom": 7, "magnetic_order": "ferromagnetic"}, "notes_on_the_results": {"notes": ["The Born charges, as means over directions and each element's atoms, are 4.69 for Bi, 3.40 for Cr, 2.50 for B and −2.07 for O. A line's dipole needn't follow from the mean Born charges, since their principal values run from 0.76 to 3.61 for B and from −3.14 to −0.94 for O."]}, "run_times": {"this_property": ["r²SCAN+U finite-difference Γ-point phonons with their ground state (20 atoms, 54 k-points, spin-polarised): 98 s on 16 vCPUs (AMD EPYC).", "r²SCAN+U single point with Berry-phase polarisation, 9 runs (20 atoms, 4×4×4 k-mesh, spin-polarised): 25 to 41 s each on 4 vCPUs (Intel Xeon), summing to 5.8 min.", "r²SCAN+U single point with Berry-phase polarisation, 16 runs (20 atoms, 4×4×4 k-mesh, spin-polarised): 9 to 24 s each on 16 vCPUs, summing to 5.2 min.", "HSE06 single point (20 atoms, 3×3×3 k-mesh, spin-polarised): 32 s on 16 vCPUs (Intel Xeon).", "HSE06 DFPT permittivity and Born charges with their ground state (20 atoms, 3×3×3 k-mesh, further k-points of its own for the field's response, spin-polarised): 4.1 min on 32 vCPUs (Intel Xeon).", "Together these used 4.5 vCPU-hours."]}}